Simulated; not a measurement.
{"material": "ZrO2 with Sn on 6.25% of the cation sites, as a (111) film at 0% biaxial strain", "series": ["ZrO2 with 2 X on cation sites, in a cell of 32 formula units, as a (111) film at 0% strain: the element X changes", "Fluorite oxides with 2 Sn on cation sites, in a cell of 32 formula units, as a (111) film at 0% strain: the host changes", "ZrO2 with 2 Sn on cation sites, in a cell of 32 formula units, as a (111) film: the strain changes"], "method": "Plane-wave PAW DFT in our DFT code, with static nuclei, in a neutral periodic cell of 32 formula units, Zr30Sn2O64. Structures were searched with the learned potential PET-MAD, which also proposed the steps, and relaxed on r²SCAN+rVV10's forces at the k-point (¼, ¼, ¼). Values in r²SCAN, PBEsol and LDA are each relaxed again in that functional, on its own lattice, and HSE06's are single points on the r²SCAN+rVV10 structures. Energies, gaps and charges are taken on four k-points that include Γ, after a search for lower electronic states, which also tries spin in the main method, and in the others if the gap is narrow. A gap is between the last filled and the first empty level there, a defect's included. The smooth cutoff is centred at 570 eV, or 510 eV in HSE06. The film is a bulk cell with no surfaces, whose plane is held at this strain from the same composition's stress-free polar phase (positive is tensile). It can stretch and shear out of that plane. The polar phase's long axis is a, its polar and spacer layers alternate along b, and its polar axis is c. Space groups are those of the pure oxides. Each phase was tested for a plateau by relaxing its atoms further, towards 0.001 eV/Å, and then its cell if they moved, and any fall of over 0.5 meV per formula unit was kept. The cations are in one fixed quasi-random arrangement. Coordinations are Hoppe's effective ones, with their weighted bond lengths. The search for the tetragonal phase leans against forms in which Hf and Zr lose their eighth bond, and of two searches for a sevenfold phase, one that keeps it whole is preferred to one that half collapses. Each rival phase is clamped to the same plane, in the lowest of the orientations that fit it best. The polar phase has the film's named orientation, and is listed again in its own lowest one, which is the fair match for its rivals. Lattices are in the first one's axes. The orientations that are tried follow the pure phase's shape and symmetry, so with dopants or vacancies an untried one can lie lower. The other methods keep the main one's orientations, which needn't be their lowest, as the functionals differ in how far they favour a denser one. A phase that wasn't found may last in an orientation that fits less well. Two cells' levels are lined up by the mean electrostatic potential at their O atoms. There is no vibrational, surface or interface energy.", "known_errors": ["The checks against measurements give mean differences, for r²SCAN+rVV10 unless another method is named. Our marks were set beforehand. A value's is in brackets, and changes between compositions or stresses have to be within 50% of their size, with 80% going the right way.", "The polar phase's lattice constants, against measured ones of HfO2 with Ce, Y or Zr and of ZrO2: 0.6% off on 16 values (mark 1%). This met our marks.", "The HSE06 gap, against a film of Hf0.5Zr0.5O2: 6% too high on 1 value (mark 10%). This met our marks.", "The tetragonal phase's energy over the monoclinic's at 0 K, against the heats of that change in hot HfO2 and ZrO2: 28% too high on 2 values (mark 30%); the change is 98% off. This missed our marks.", "Whether the dopants with which one lab found a high remanent polarisation (Y, La, Sr, Ba, Nd, Sm and Er) favour polar over monoclinic HfO2, at 6.25%, more than those with a low one (Al, Ga, In, Mg, Co and Ni): 42 of 42 pairs go the right way. This met our marks. The order within either group wasn't tested.", "Which way HfO2's phases move with more Y, Sr, Ba, Mg or Ce, against experiment: 5 of 6 go the right way. This met our marks. The wrong one is Mg's.", "Other dopants weren't checked, nor the effects of vacancies or strain.", "VASP's r²SCAN+rVV10 differs by 6% on 23 energies (of 36 meV per formula unit on average).", "In undoped crystals, on 33 energies (of 47 meV per formula unit on average), the differences from the RPA are 6% for r²SCAN+rVV10, 33% for r²SCAN, 13% for PBEsol, 35% for LDA and 50% for HSE06.", "A doped cell's stress-free phases are searched twice, the second time harder. So a lower form may remain.", "Another quasi-random arrangement of the dopants changed 84 energies between phases by 24% on average, and 28 meV per formula unit at most."], "doubts": ["Some of these results are doubtful; see the notes after them."], "energy_over_the_polar_phase_meV_per_formula_unit": {"monoclinic (P2₁/c)": {"r²SCAN+rVV10": 31.1, "r²SCAN": 12.6, "PBEsol": 23.8, "LDA": 45.3, "HSE06": 0.0, "methods_agree_on_the_sign": "too close to tell"}, "antipolar orthorhombic (Pbca)": {"r²SCAN+rVV10": -11.5, "r²SCAN": -5.8, "PBEsol": -9.0, "LDA": -11.9, "HSE06": -2.6, "methods_agree_on_the_sign": "yes"}, "tetragonal (P4₂/nmc)": {"r²SCAN+rVV10": 26.1, "r²SCAN": 28.3, "PBEsol": 24.7, "LDA": 11.6, "HSE06": 28.8, "methods_agree_on_the_sign": "yes"}, "best-oriented polar": {"r²SCAN+rVV10": 0.0, "r²SCAN": 0.0, "PBEsol": 0.0, "LDA": 0.0, "HSE06": 0.0, "methods_agree_on_the_sign": "too close to tell"}}, "lowest_of_these": {"r²SCAN+rVV10": "antipolar", "r²SCAN": "antipolar", "PBEsol": "antipolar", "LDA": "antipolar", "HSE06": "antipolar"}, "changes": {"from": "ZrO2 with Sn on 6.25% of the cation sites, stress-free", "the monoclinic (P2₁/c) phase's energy over that of the polar phase in the film's named orientation, in meV per formula unit": {"r²SCAN+rVV10": 61.0, "r²SCAN": 58.4, "PBEsol": 71.3, "LDA": 79.9, "HSE06": 57.7, "methods_agree_on_the_sign": "yes"}, "the antipolar orthorhombic (Pbca) phase's energy over that of the polar phase in the film's named orientation, in meV per formula unit": {"r²SCAN+rVV10": 1.0, "r²SCAN": 1.7, "PBEsol": 0.9, "LDA": 0.7, "HSE06": 1.6, "methods_agree_on_the_sign": "too close to tell"}, "the tetragonal (P4₂/nmc) phase's energy over that of the polar phase in the film's named orientation, in meV per formula unit": {"r²SCAN+rVV10": 0.9, "r²SCAN": 0.7, "PBEsol": 1.1, "LDA": 2.1, "HSE06": 0.7, "methods_agree_on_the_sign": "too close to tell"}, "the polar phase's gap, in eV": {"r²SCAN+rVV10": 0.01, "r²SCAN": 0.01, "PBEsol": 0.01, "LDA": 0.01, "HSE06": 0.01, "methods_agree_on_the_sign": "too close to tell"}, "the polar phase's last filled and first empty levels, in eV": {"HSE06": [0.0, 0.01]}}, "phases": {"polar orthorhombic (Pca2₁)": {"search": "PET-MAD relaxed 17 starts, of which 17 kept this phase, and r²SCAN+rVV10 refined 1.", "r²SCAN+rVV10": {"a_b_c_A": [5.279, 5.053, 5.08], "volume_per_cation_site_A3": 33.88, "by_element": {"Sn": {"coordination": 6.4, "bond_A": 2.113, "bader_charge_e": 2.6}, "Zr": {"coordination": 6.7, "bond_A": 2.145, "bader_charge_e": 2.69}, "O": {"coordination": 3.4, "bond_A": 2.142, "bader_charge_e": -1.34}}, "mean_anion_shifts_from_fluorite_A": {"tetragonal_along_a": 0.363, "polar_along_c": 0.28, "antipolar_along_c": 0.281}, "mean_stress_in_the_plane_GPa": -0.3, "rms_shift_from_the_pure_phase_A": 0.04}, "r²SCAN": {"a_b_c_A": [5.3, 5.063, 5.095]}, "PBEsol": {"a_b_c_A": [5.266, 5.045, 5.07]}, "LDA": {"a_b_c_A": [5.219, 5.011, 5.029]}, "gap_eV": {"r²SCAN+rVV10": 4.21, "r²SCAN": 4.21, "PBEsol": 3.56, "LDA": 3.61, "HSE06": 5.3}}, "monoclinic (P2₁/c)": {"search": "PET-MAD relaxed 18 starts, of which 18 kept this phase, and r²SCAN+rVV10 refined 2.", "r²SCAN+rVV10": {"a_b_c_A": [5.086, 5.192, 5.41], "angles_deg": [85.1, 88.5, 90.6], "volume_per_cation_site_A3": 35.57, "by_element": {"Sn": {"coordination": 5.9, "bond_A": 2.073, "bader_charge_e": 2.59}, "Zr": {"coordination": 6.2, "bond_A": 2.129, "bader_charge_e": 2.69}, "O": {"coordination": 3.2, "bond_A": 2.129, "bader_charge_e": -1.34}}, "mean_stress_in_the_plane_GPa": 2.6}, "r²SCAN": {"a_b_c_A": [5.099, 5.205, 5.434], "angles_deg": [85.0, 88.5, 90.7]}, "PBEsol": {"a_b_c_A": [5.08, 5.185, 5.404], "angles_deg": [85.0, 88.3, 90.5]}, "LDA": {"a_b_c_A": [5.041, 5.148, 5.346], "angles_deg": [85.2, 88.5, 90.5]}, "gap_eV": {"r²SCAN+rVV10": 4.53, "r²SCAN": 4.47, "PBEsol": 3.82, "LDA": 3.9, "HSE06": 5.62}, "last_filled_and_first_empty_levels'_shifts_from_the_polar_phase_eV": {"HSE06": [-0.21, 0.1]}}, "antipolar orthorhombic (Pbca)": {"search": "PET-MAD relaxed 20 starts, of which 20 kept this phase, and r²SCAN+rVV10 refined 2.", "r²SCAN+rVV10": {"a_b_c_A": [5.264, 5.039, 5.084], "angles_deg": [90.2, 90.1, 90.3], "volume_per_cation_site_A3": 33.71, "by_element": {"Sn": {"coordination": 6.9, "bond_A": 2.134, "bader_charge_e": 2.6}, "Zr": {"coordination": 6.8, "bond_A": 2.152, "bader_charge_e": 2.69}, "O": {"coordination": 3.5, "bond_A": 2.149, "bader_charge_e": -1.34}}, "mean_stress_in_the_plane_GPa": 1.3}, "r²SCAN": {"a_b_c_A": [5.277, 5.052, 5.099], "angles_deg": [90.2, 90.2, 90.4]}, "PBEsol": {"a_b_c_A": [5.253, 5.031, 5.074], "angles_deg": [90.2, 90.1, 90.3]}, "LDA": {"a_b_c_A": [5.212, 4.996, 5.033], "angles_deg": [90.2, 90.0, 90.3]}, "gap_eV": {"r²SCAN+rVV10": 4.17, "r²SCAN": 4.13, "PBEsol": 3.55, "LDA": 3.62, "HSE06": 5.26}, "last_filled_and_first_empty_levels'_shifts_from_the_polar_phase_eV": {"HSE06": [-0.11, -0.16]}}, "tetragonal (P4₂/nmc)": {"search": "PET-MAD relaxed 19 starts, of which 19 kept this phase, and r²SCAN+rVV10 refined 4.", "r²SCAN+rVV10": {"a_b_c_A": [5.228, 5.079, 5.083], "angles_deg": [89.7, 90.5, 90.3], "volume_per_cation_site_A3": 33.74, "by_element": {"Sn": {"coordination": 5.4, "bond_A": 2.059, "bader_charge_e": 2.58}, "Zr": {"coordination": 6.5, "bond_A": 2.15, "bader_charge_e": 2.7}, "O": {"coordination": 3.2, "bond_A": 2.145, "bader_charge_e": -1.34}}, "mean_stress_in_the_plane_GPa": 0.1, "rms_shift_from_the_pure_phase_A": 0.09, "share_of_Hf_and_Zr_with_eight_bonds_of_those_that_vacancies_allow": 1}, "r²SCAN": {"a_b_c_A": [5.253, 5.091, 5.094], "angles_deg": [89.8, 90.5, 90.2]}, "PBEsol": {"a_b_c_A": [5.205, 5.068, 5.072], "angles_deg": [89.8, 90.7, 90.4]}, "LDA": {"a_b_c_A": [5.141, 5.031, 5.037], "angles_deg": [89.8, 90.8, 90.7]}, "gap_eV": {"r²SCAN+rVV10": 4.64, "r²SCAN": 4.65, "PBEsol": 3.97, "LDA": 4.0, "HSE06": 5.72}, "last_filled_and_first_empty_levels'_shifts_from_the_polar_phase_eV": {"HSE06": [-0.18, 0.24]}}, "best-oriented polar": {"search": "PET-MAD relaxed 21 starts, of which 21 kept this phase, and r²SCAN+rVV10 refined 2.", "r²SCAN+rVV10": {"a_b_c_A": [5.279, 5.053, 5.08], "volume_per_cation_site_A3": 33.87, "by_element": {"Sn": {"coordination": 6.4, "bond_A": 2.113, "bader_charge_e": 2.6}, "Zr": {"coordination": 6.7, "bond_A": 2.145, "bader_charge_e": 2.69}, "O": {"coordination": 3.4, "bond_A": 2.142, "bader_charge_e": -1.34}}, "mean_stress_in_the_plane_GPa": -0.3}, "r²SCAN": {"a_b_c_A": [5.3, 5.064, 5.095]}, "PBEsol": {"a_b_c_A": [5.266, 5.045, 5.07]}, "LDA": {"a_b_c_A": [5.219, 5.011, 5.029]}, "gap_eV": {"r²SCAN+rVV10": 4.21, "r²SCAN": 4.21, "PBEsol": 3.56, "LDA": 3.61, "HSE06": 5.3}, "last_filled_and_first_empty_levels'_shifts_from_the_polar_phase_eV": {"HSE06": [0.0, 0.0]}}, "non-polar orthorhombic (Pbcn)": {"not_found": "It wasn't found without stress, so it wasn't tried as a film."}}, "r²SCAN+rVV10_structure_of_the_polar_phase": {"cell_A": [[10.558, -0.008, -0.006], [0.007, 10.106, -0.006], [0.007, -0.008, 10.16]], "fractional_positions": {"Sn": "0.0202 0.0061 0.0054; 0.2304 0.5057 0.2559", "Zr": "0.0155 0.0085 0.4990; 0.9854 0.2405 0.2492; 0.9834 0.2406 0.7500; 0.0163 0.5091 0.9993; 0.0129 0.5075 0.5019; 0.9843 0.7405 0.2508; 0.9848 0.7437 0.7503; 0.2370 0.0084 0.2505; 0.2336 0.0083 0.7507; 0.2652 0.2442 0.0004; 0.2659 0.2402 0.5007; 0.2338 0.5089 0.7484; 0.2665 0.7401 0.0000; 0.2647 0.7412 0.4992; 0.5141 0.0095 0.9996; 0.5155 0.0076 0.4996; 0.4859 0.2435 0.2508; 0.4841 0.2422 0.7496; 0.5154 0.5098 0.9989; 0.5155 0.5077 0.4990; 0.4857 0.7410 0.2482; 0.4841 0.7417 0.7485; 0.7346 0.0081 0.2481; 0.7344 0.0092 0.7499; 0.7649 0.2421 0.9980; 0.7654 0.2408 0.4988; 0.7354 0.5078 0.2490; 0.7348 0.5094 0.7500; 0.7654 0.7440 0.0003; 0.7648 0.7418 0.4999", "O": "0.1350 0.1420 0.1255; 0.1166 0.1443 0.3757; 0.1343 0.1445 0.6266; 0.1116 0.1417 0.8775; 0.0679 0.4089 0.1807; 0.1836 0.4090 0.4332; 0.0654 0.4103 0.6808; 0.1833 0.4096 0.9282; 0.1384 0.6408 0.1274; 0.1152 0.6416 0.3760; 0.1332 0.6451 0.6257; 0.1155 0.6449 0.8762; 0.0670 0.9079 0.1818; 0.1838 0.9096 0.4298; 0.0660 0.9106 0.6791; 0.1829 0.9097 0.9315; 0.3850 0.1100 0.1263; 0.3668 0.1048 0.3762; 0.3842 0.1053 0.6260; 0.3633 0.1082 0.8760; 0.3169 0.3437 0.1820; 0.4343 0.3385 0.4318; 0.3161 0.3403 0.6806; 0.4336 0.3411 0.9304; 0.3886 0.6099 0.1220; 0.3633 0.6034 0.3703; 0.3837 0.6063 0.6225; 0.3654 0.6061 0.8731; 0.3180 0.8421 0.1794; 0.4336 0.8373 0.4308; 0.3151 0.8399 0.6802; 0.4323 0.8419 0.9281; 0.6356 0.1443 0.1250; 0.6161 0.1433 0.3748; 0.6341 0.1441 0.6248; 0.6129 0.1442 0.8751; 0.5679 0.4100 0.1795; 0.6833 0.4088 0.4290; 0.5662 0.4106 0.6801; 0.6842 0.4109 0.9292; 0.6367 0.6438 0.1252; 0.6151 0.6429 0.3748; 0.6341 0.6437 0.6248; 0.6152 0.6455 0.8750; 0.5664 0.9102 0.1791; 0.6834 0.9095 0.4291; 0.5658 0.9096 0.6792; 0.6824 0.9111 0.9306; 0.8871 0.1034 0.1201; 0.8662 0.1055 0.3726; 0.8842 0.1062 0.6230; 0.8611 0.1109 0.8717; 0.8179 0.3380 0.1804; 0.9337 0.3394 0.4297; 0.8163 0.3414 0.6785; 0.9332 0.3426 0.9298; 0.8860 0.6058 0.1257; 0.8649 0.6054 0.3763; 0.8839 0.6072 0.6264; 0.8659 0.6100 0.8759; 0.8163 0.8389 0.1820; 0.9342 0.8391 0.4311; 0.8160 0.8408 0.6801; 0.9328 0.8451 0.9311"}}, "notes_on_the_results": {"doubts": ["The cell that is listed as the monoclinic phase is strongly distorted, and lies 37% of the way to the tetragonal phase."]}, "run_times": ["one phase's search with PET-MAD, and its r²SCAN+rVV10 relaxations in our DFT code, 10 runs (96 atoms): 123 to 471 s each on 8 vCPUs (AMD EPYC, Intel Xeon).", "tighter r²SCAN+rVV10 relaxations of the phases in our DFT code, 6 runs (96 atoms): 53 to 88 s each on 8 vCPUs (AMD EPYC, AMD EPYC 9755).", "one phase's r²SCAN+rVV10 relaxations in our DFT code as a clamped film, with starts and steps from PET-MAD, 5 runs (96 atoms): 177 to 441 s each on 8 vCPUs (AMD EPYC, AMD EPYC 9755, Intel Xeon).", "r²SCAN+rVV10 single points in our DFT code, with a search for lower electronic states and Bader charges (96 atoms): 1,942 s on 8 vCPUs (AMD EPYC 9755).", "the phases, bands and saddle relaxed again in r²SCAN, in our DFT code, with steps from PET-MAD (96 atoms): 2,019 s on 8 vCPUs (AMD EPYC 9755).", "tighter r²SCAN relaxations of the phases in our DFT code (96 atoms): 286 s on 8 vCPUs (AMD EPYC 9755).", "r²SCAN single points in our DFT code, with a search for lower electronic states (96 atoms): 791 s on 8 vCPUs (AMD EPYC 9755).", "the phases, bands and saddle relaxed again in PBEsol, in our DFT code, with steps from PET-MAD (96 atoms): 1,587 s on 8 vCPUs (AMD EPYC 9755).", "tighter PBEsol relaxations of the phases in our DFT code (96 atoms): 157 s on 8 vCPUs (AMD EPYC 9755).", "PBEsol single points in our DFT code, with a search for lower electronic states (96 atoms): 196 s on 8 vCPUs (AMD EPYC 9755).", "the phases, bands and saddle relaxed again in LDA, in our DFT code, with steps from PET-MAD (96 atoms): 1,655 s on 8 vCPUs (AMD EPYC 9755).", "tighter LDA relaxations of the phases in our DFT code (96 atoms): 193 s on 8 vCPUs (AMD EPYC 9755).", "LDA single points in our DFT code, with a search for lower electronic states (96 atoms): 185 s on 8 vCPUs (AMD EPYC 9755).", "HSE06 single points in our DFT code, with a search for lower electronic states (96 atoms): 60 s on one H100."]}